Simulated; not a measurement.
{"subject": "a clean grain boundary", "material": "Cu (fcc)", "boundary": "Σ13 (001) twist boundary", "method": "Plane-wave PAW DFT in our DFT code, at 0 K, without vibrations or spin–orbit coupling. The cell is a periodic bicrystal of 195 atoms, with two equivalent boundaries about 14 Å apart. r²SCAN relaxed its atoms (to 0.01 eV/Å, from a shaken start in place of the program's test for saddles) and its third vector, with the other two held at r²SCAN's bulk lattice. The boundary's energy is the bicrystal's excess over the perfect crystal, on the same k-points in the plane. The work of separation is the energy to part one boundary into two faces in the same repeat, so it has no plastic work and no larger reconstruction. The faces are as the cut leaves them, and may keep part of the boundary. r²SCAN relaxed the faces on a coarser mesh, and their energy is on the bicrystal's. The values in PBEsol and RPBE are single points on r²SCAN's structures, scaled evenly to each method's own bulk volume. The bicrystal's mesh has 50 k-points, a Gaussian smearing of 0.15 eV is extrapolated to none, and the smooth cutoff's middle is 450 eV in r²SCAN, 450 eV in PBEsol and 450 eV in RPBE. The search for lower electronic states was on for these energies.", "search": "Potentials only proposed the structures. 1,962 trials, many with annealing, varied the grains' slide and the boundary's number of atoms, in one coincidence cell alone. Most ran on the learned potential NEP89, and the learned potential PET-MAD ranked the best. The first two searches, which were independent, ended on the same energy. r²SCAN relaxed 5 candidates, and this is the lowest that ended soundly, or the simplest within 0.003 J/m² plus 0.7% of it. The cut is the weakest that the potential found among 123 flat and wavy ones.", "lab_check": "This sort missed its lab check, of clean boundaries in metals. The median of three of our higher-energy boundaries stood for a polycrystal. The energies were measured hot, and ours are at 0 K. Works of separation are unchecked.", "our_tests": "These are of samples from all our crystals. Of 62 boundaries searched again, about three times as long and from other seeds, 4 fell by 3 to 5% in energy and no other by over 1%. In 30, grains 1.7 times as thick changed the energy by 1.3% on average (at most 6.5%), and the excess volume by 0.03 Å (10% of its mean). Relaxing 13 again, with no symmetry and the program's own tolerances and test for saddles, left 12 within 0.5%, while one grain of the other transformed. On six, VASP's r²SCAN was within 3% of our DFT code's in the work of separation, and in the energy within 4%, or 0.003 J/m² for a twin of 0.02.", "geometry": {"disorientation_deg": 22.6, "lower_grain's_directions": {"x": "[510]", "y": "[-150]"}, "r²SCAN_lattice_constants_A": [3.576, 3.576, 3.576], "in_series": ["twist on (001), at 22.6° (the twist angle)"]}, "boundary_energy_J_m2": {"r²SCAN": 0.747, "PBEsol": 0.773, "RPBE": 0.61}, "work_of_separation_J_m2": {"r²SCAN": 2.76, "PBEsol": 2.9, "RPBE": 1.92}, "agreement": "The methods agree on the sign of the boundary's energy, and span 22% of r²SCAN's value. The methods agree on the sign of the work of separation, and span 36% of r²SCAN's value.", "r²SCAN_plain_faces": {"about": "r²SCAN relaxed the perfect crystal's slab, 14 Å thick or more and in its smallest repeat, at the flat cut on this plane that the potential found weakest. Where the grains' planes differ, it's the mean of their two slabs. The work to those faces is the work of that cleaving less the boundary's energy.", "work_of_cleaving_the_perfect_crystal_J_m2": 3.52, "work_of_separation_to_those_faces_J_m2": 2.77}, "r²SCAN_form": {"about": "A bond joins atoms within 3.05 Å. An atom is disturbed if its nearest shells, of twelve or more atoms, lie, as a root mean square, over a tenth of the shortest bond from their places in either grain. A hole's radius is the distance from its middle to the nearest nucleus. Counts are for one boundary.", "excess_volume_A3_per_A2": 0.25, "repeat_in_coincidence_cells": 1, "repeat's_area_A2": 83.1, "the_boundary's_plane_is": "no mirror or glide plane", "disturbed_atoms_per_nm2": 31.3, "net_bonds_missing_per_nm2": 14.4, "bonds_cut_in_separation_per_nm2": 48.1, "shortest_distances_A": {"bicrystal": {"Cu–Cu": 2.33}, "bulk": {"Cu–Cu": 2.53}}, "roomiest_hole's_radius_A": {"bicrystal": 1.9, "bulk": 1.79}}, "r²SCAN_sites": {"about": "The 7 most disturbed of the boundary's unlike sites, and then the bulk's.", "columns": ["element", "height_over_the_boundary_A", "in_each_repeat", "bonds", "shortest_bond_A", "mean_bond_A", "voronoi_volume_A3", "bader_charge_e"], "rows": [["Cu", 1.09, 8, 10, 2.33, 2.49, 11.9, -0.02], ["Cu", 1.04, 8, 11, 2.42, 2.55, 12.1, 0.0], ["Cu", 0.89, 8, 12, 2.42, 2.61, 12.5, 0.02], ["Cu", 0.93, 2, 12, 2.56, 2.58, 12.2, 0.03], ["Cu", 2.72, 2, 12, 2.52, 2.56, 11.9, 0.01], ["Cu", 2.82, 8, 12, 2.44, 2.54, 11.5, -0.01], ["Cu", 2.81, 8, 12, 2.41, 2.53, 11.4, 0.0], ["Cu", "bulk", null, 12, 2.53, 2.53, 11.4, 0.0]]}, "r²SCAN_other_forms": [{"repeat_in_coincidence_cells": 1, "boundary_energy_J_m2": 0.824, "excess_volume_A3_per_A2": 0.32}], "r²SCAN_structure": {"about": "The relaxed bicrystal, in Cartesian Å. One boundary lies at z = 13.66, and the other at about -1.", "cell": [[9.116, 0.0, 0.0], [0.0, 9.116, 0.0], [2.393, -2.443, 27.313]], "atoms": ["Cu 5.45 8.94 0.04", "Cu 7.52 1.37 0.13", "Cu 3.90 1.90 0.14", "Cu 6.98 6.85 0.14", "Cu 3.35 7.41 0.15", "Cu 5.96 3.27 0.19", "Cu 8.87 8.40 0.20", "Cu 1.99 0.36 0.20", "Cu 4.89 5.51 0.20", "Cu 0.88 4.38 1.82", "Cu 0.20 0.93 1.92", "Cu 6.54 5.06 1.92", "Cu 4.33 3.70 1.92", "Cu 1.55 7.84 1.92", "Cu 5.74 1.56 1.93", "Cu 7.90 2.97 1.93", "Cu 8.59 6.47 1.93", "Cu 2.29 2.29 1.93", "Cu 7.17 8.63 1.93", "Cu 3.70 0.13 1.93", "Cu 2.96 5.79 1.93", "Cu 5.13 7.21 1.94", "Cu 4.74 5.44 3.69", "Cu 8.94 8.25 3.70", "Cu 6.13 3.33 3.70", "Cu 1.93 0.52 3.70", "Cu 2.61 4.04 3.71", "Cu 8.26 4.72 3.71", "Cu 0.54 2.64 3.71", "Cu 7.54 1.24 3.71", "Cu 6.85 6.84 3.71", "Cu 1.22 6.12 3.71", "Cu 4.02 1.93 3.71", "Cu 3.33 7.53 3.71", "Cu 5.44 -0.17 3.73", "Cu 6.49 5.08 5.49", "Cu 9.29 0.88 5.49", "Cu 4.38 3.69 5.49", "Cu 1.57 7.89 5.49", "Cu 8.59 6.49 5.49", "Cu 7.89 2.98 5.49", "Cu 2.98 5.78 5.49", "Cu 7.19 8.59 5.49", "Cu 5.09 7.18 5.49", "Cu 5.78 1.58 5.50", "Cu 2.28 2.28 5.49", "Cu 3.68 0.17 5.50", "Cu 0.88 4.38 5.50", "Cu 8.24 4.73 7.27", "Cu 5.44 -0.17 7.27", "Cu 3.33 7.53 7.28", "Cu 6.84 6.84 7.28", "Cu 4.03 1.93 7.28", "Cu 1.92 0.52 7.28", "Cu 6.13 3.33 7.28", "Cu 1.23 6.14 7.28", "Cu 9.64 2.63 7.28", "Cu 7.54 1.23 7.28", "Cu 8.94 8.24 7.28", "Cu 4.74 5.43 7.28", "Cu 2.63 4.04 7.29", "Cu 3.68 0.17 9.04", "Cu 5.09 7.19 9.06", "Cu 5.79 1.59 9.06", "Cu 2.27 2.28 9.06", "Cu 7.90 3.00 9.06", "Cu 6.50 5.08 9.06", "Cu 1.58 7.88 9.06", "Cu 0.86 4.39 9.06", "Cu 8.58 6.47 9.06", "Cu 7.19 -0.52 9.07", "Cu 2.99 5.79 9.08", "Cu 9.29 0.87 9.08", "Cu 4.38 3.68 9.08", "Cu 3.99 1.91 10.84", "Cu 6.15 3.32 10.84", "Cu 5.42 -0.13 10.84", "Cu 1.94 0.48 10.84", "Cu 9.65 2.65 10.84", "Cu 1.21 6.14 10.84", "Cu 6.83 6.82 10.84", "Cu 3.37 7.55 10.85", "Cu 7.56 1.28 10.85", "Cu 4.79 5.41 10.85", "Cu 2.58 4.06 10.85", "Cu 8.92 -0.93 10.85", "Cu 8.24 4.74 10.95", "Cu 4.22 3.60 12.57", "Cu 7.12 -0.36 12.57", "Cu 9.36 0.71 12.57", "Cu 3.15 5.84 12.58", "Cu 5.76 1.71 12.62", "Cu 2.14 2.27 12.63", "Cu 5.22 7.22 12.64", "Cu 1.60 7.74 12.64", "Cu 3.67 0.18 12.73", "Cu 8.31 6.55 12.77", "Cu 10.05 4.66 12.77", "Cu 8.15 2.92 12.78", "Cu 6.41 4.82 12.78", "Cu 3.74 7.48 14.55", "Cu 5.48 0.27 14.55", "Cu 1.84 0.10 14.55", "Cu 3.58 2.00 14.55", "Cu 8.22 4.74 14.59", "Cu 6.67 2.67 14.68", "Cu 10.30 3.19 14.69", "Cu 6.13 6.27 14.70", "Cu 9.75 6.83 14.70", "Cu 8.74 1.29 14.74", "Cu 4.76 4.21 14.75", "Cu 2.53 5.28 14.75", "Cu 7.67 -0.95 14.76", "Cu 3.65 0.18 16.38", "Cu 2.97 3.63 16.47", "Cu 7.10 0.86 16.47", "Cu 9.31 -0.49 16.47", "Cu 4.33 5.84 16.47", "Cu 8.52 3.00 16.48", "Cu 5.74 -1.23 16.48", "Cu 6.47 4.43 16.48", "Cu 2.24 7.21 16.48", "Cu 5.06 2.27 16.48", "Cu 1.56 1.59 16.48", "Cu 9.95 5.04 16.48", "Cu 7.90 6.47 16.48", "Cu 7.51 -0.87 18.24", "Cu 2.60 5.44 18.25", "Cu 4.70 4.04 18.25", "Cu 8.90 1.24 18.25", "Cu 6.10 6.15 18.26", "Cu 9.62 6.84 18.26", "Cu 6.80 2.63 18.26", "Cu 3.99 -1.56 18.26", "Cu 5.39 0.52 18.26", "Cu 1.91 -0.16 18.26", "Cu 10.31 3.33 18.26", "Cu 3.31 1.92 18.26", "Cu 8.21 4.73 18.28", "Cu 7.86 6.50 20.03", "Cu 2.95 3.69 20.04", "Cu 9.26 -0.52 20.04", "Cu 4.35 5.80 20.04", "Cu 7.16 0.88 20.04", "Cu 9.97 5.09 20.04", "Cu 5.75 -1.22 20.04", "Cu 5.06 2.28 20.04", "Cu 10.66 1.58 20.04", "Cu 6.45 4.39 20.04", "Cu 8.55 2.98 20.05", "Cu 2.25 7.19 20.05", "Cu 3.65 0.18 20.06", "Cu 3.30 1.94 21.81", "Cu 8.20 4.75 21.82", "Cu 9.60 6.83 21.82", "Cu 10.31 3.35 21.82", "Cu 6.12 6.15 21.82", "Cu 4.71 4.04 21.83", "Cu 7.52 -0.89 21.83", "Cu 5.41 0.52 21.83", "Cu 11.00 -0.17 21.83", "Cu 6.80 2.63 21.84", "Cu 2.61 5.44 21.84", "Cu 8.91 1.24 21.84", "Cu 4.00 -1.57 21.84", "Cu 3.61 0.20 23.60", "Cu 10.68 1.63 23.60", "Cu 9.94 5.08 23.60", "Cu 6.45 4.40 23.60", "Cu 5.77 -1.21 23.60", "Cu 9.26 -0.54 23.60", "Cu 5.04 2.24 23.61", "Cu 2.99 3.67 23.61", "Cu 7.18 0.83 23.61", "Cu 2.20 -1.95 23.61", "Cu 8.54 3.04 23.61", "Cu 4.40 5.81 23.62", "Cu 7.85 6.49 23.71", "Cu 3.84 -1.50 25.33", "Cu 8.98 1.39 25.33", "Cu 6.75 2.47 25.34", "Cu 2.77 5.38 25.34", "Cu 10.88 -0.16 25.39", "Cu 5.38 0.41 25.39", "Cu 10.33 3.48 25.40", "Cu 4.84 4.01 25.40", "Cu 3.29 1.93 25.49", "Cu 9.67 6.57 25.53", "Cu 7.93 4.68 25.53", "Cu 7.77 -0.81 25.54", "Cu 6.03 6.41 25.54", "Cu 3.36 3.76 27.31", "Cu 5.10 1.86 27.31", "Cu 3.20 0.12 27.31", "Cu 10.58 2.01 27.31"]}, "run_times": ["search for the boundary's low forms, on the learned potential NEP89 (in LAMMPS) and the learned potential PET-MAD, 2 runs: 665 to 699 s each on 16 vCPUs (AMD EPYC).", "r²SCAN relaxation of the bulk, in our DFT code (1 atoms): 13 s on 16 vCPUs (AMD EPYC).", "r²SCAN relaxation of one form of the boundary, with single points of it and of the perfect crystal, in our DFT code, 5 runs (180 to 195 atoms): 358 to 1,006 s each on 32 vCPUs (AMD EPYC, Intel Xeon).", "r²SCAN single points of the bicrystal and the perfect crystal, in our DFT code (195 atoms): 1,085 s on 32 vCPUs (AMD EPYC).", "search for the weakest cut, on the learned potential PET-MAD (195 atoms): 93 s on 16 vCPUs (AMD EPYC).", "r²SCAN relaxation and single point of the cleaved cell, in our DFT code (195 atoms): 1,367 s on 32 vCPUs (Intel Xeon).", "PBEsol relaxation of the bulk, in our DFT code (1 atoms): 12 s on 16 vCPUs (AMD EPYC).", "PBEsol single points of the bicrystal and the perfect crystal, in our DFT code (195 atoms): 1,396 s on 32 vCPUs (AMD EPYC 9755).", "PBEsol single point of the cleaved cell, in our DFT code (195 atoms): 470 s on 32 vCPUs (AMD EPYC).", "RPBE relaxation of the bulk, in our DFT code (1 atoms): 13 s on 16 vCPUs (AMD EPYC).", "RPBE single points of the bicrystal and the perfect crystal, in our DFT code (195 atoms): 1,906 s on 32 vCPUs (AMD EPYC 9755).", "RPBE single point of the cleaved cell, in our DFT code (195 atoms): 1,135 s on 32 vCPUs (AMD EPYC 9755).", "r²SCAN single points of the bicrystal and the perfect crystal, in our DFT code, in which at least one calculation stopped for want of memory: 1,818 s on 32 vCPUs (AMD EPYC 9755).", "r²SCAN single points of the bicrystal and the perfect crystal, in our DFT code (180 atoms): 84 s on one H100.", "search for the perfect crystal's weakest flat cut, on the learned potential PET-MAD (8 atoms): 17 s on 8 vCPUs (AMD EPYC).", "r²SCAN relaxation and single point of the cleaved cell, in our DFT code (8 atoms): 187 s on 8 vCPUs (Intel Xeon)."]}